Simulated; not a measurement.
{"formula": "Y2Si", "space_group": "C2/m", "property": "a calculation that gave no result", "of": {"calculation": "magnetocrystalline anisotropy", "settings": {"functional": "r2SCAN", "self-consistent": false}}, "method": {"name": "magnetocrystalline anisotropy, for the crystal as relaxed in r²SCAN", "program": "dft"}, "caution": "The crystal's structure or ground state is in some doubt; see the notes after the results.", "structure": {"cell": {"a": 11.248, "b": 4.177, "c": 8.12, "beta": 125.82}, "sites": [["Y", "4i", 0.0803, 0, 0.3566], ["Y", "4i", 0.3256, 0, 0.9255], ["Si", "4i", 0.3746, 0, 0.3444]], "relaxed_in": "r²SCAN", "starting_structure": "a calculated one from the Alexandria database"}, "ground_state": {"method": "r²SCAN", "program": "dft", "energy_above_hull_meV_per_atom": 100, "magnetic_order": "antiferromagnetic"}, "notes_on_the_results": {"notes": ["The anisotropy is not settled, since the spins' response to spin–orbit coupling could not be solved.", "The remaining notes are on the crystal's structure and ground state.", "Only some starts reach its moments, and DFT often gives such a metal moments that the real one lacks, so this one's may not be real."]}, "run_times": {"this_calculation": ["r²SCAN single point with force-theorem magnetic anisotropy, stopped by an error, 2 runs (6 atoms, 240 k-points, spin-polarised): 59 to 63 s each on 16 vCPUs (AMD EPYC)."]}}